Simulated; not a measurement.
{"formula": "CoNi", "space_group": "Cm", "property": "electric field gradients and quadrupole couplings", "method": {"name": "r²SCAN", "program": "our DFT code", "known_error": "In our tests on 74 crystals, none a known magnet or with a U, 83 quadrupole couplings lay typically 10% from the measured ones, but small ones can be far off, and in four salts with nearly degenerate d orbitals Fe's Mössbauer splittings were mostly 1.6 to 3 times too large."}, "notes": ["The gradients are for atoms at rest. Vzz is the tensor's principal value of largest size. A coupling is the size of eQVzz/h, for the isotope's tabulated quadrupole moment Q (Stone, IAEA, INDC(NDS)-0833, 2021). A site's number counts its element's sites in the structure's order.", "The gradients are those of the magnetic state, whose order, uneven filling of the orbitals or slight distortion can give a site a gradient or an asymmetry that the structure's symmetry forbids. Where it makes a site's atoms differ, the largest is given. An NQR line leaves out the hyperfine field of that order, which would split it.", "The remaining notes are on the crystal's structure and ground state.", "r²SCAN puts the magnetic metals Cr, Fe and Co too low in energy beside many of their compounds, so one that has been made can seem unstable, most of all where that element is among its competing phases.", "r²SCAN can give a metal moments that are too large, or that the real one lacks, and can choose the wrong order."], "caution": "Some of these results are doubtful; see the notes after them.", "values": {"sites": {"Co1": {"Vzz_1e21_V_per_m2": 1.93, "asymmetry": 0.01, "Vzz_axis": "at 86° to its shortest bond (to Co)", "isotope": "59Co", "quadrupole_coupling_size_MHz": 19.6, "highest_NQR_line_MHz": 4.21}, "Co2": {"Vzz_1e21_V_per_m2": -1.72, "asymmetry": 0.09, "Vzz_axis": "at 33° to its shortest bond (to Co)", "isotope": "59Co", "quadrupole_coupling_size_MHz": 17.4, "highest_NQR_line_MHz": 3.73}, "Co3": {"Vzz_1e21_V_per_m2": 1.82, "asymmetry": 0.72, "Vzz_axis": "at 88° to its shortest bond (to Ni)", "isotope": "59Co", "quadrupole_coupling_size_MHz": 18.5, "highest_NQR_line_MHz": 3.74}, "Ni1": {"Vzz_1e21_V_per_m2": -0.87, "asymmetry": 0.77, "isotope": "61Ni", "quadrupole_coupling_size_MHz": 3.42, "highest_NQR_line_MHz": 1.87}, "Ni2": {"Vzz_1e21_V_per_m2": -0.28, "asymmetry": 0.96, "isotope": "61Ni", "quadrupole_coupling_size_MHz": 1.09, "highest_NQR_line_MHz": 0.626}, "Ni3": {"Vzz_1e21_V_per_m2": -0.92, "asymmetry": 0.17, "isotope": "61Ni", "quadrupole_coupling_size_MHz": 3.6, "highest_NQR_line_MHz": 1.81}}}, "structure": {"cell": {"a": 9.128, "b": 2.45, "c": 5.879, "beta": 104.65}, "sites": [["Co", "2a", 0, 0, 0], ["Co", "2a", 0.0575, 0, 0.6164], ["Co", "2a", 0.3896, 0, 0.2806], ["Ni", "2a", 0.3342, 0, 0.6675], ["Ni", "2a", 0.666, 0, 0.3328], ["Ni", "2a", 0.7237, 0, 0.9486]], "relaxed_in": "r²SCAN", "starting_structure": "a calculated one from the Alexandria database"}, "ground_state": {"method": "r²SCAN", "program": "our DFT code", "energy_above_hull_meV_per_atom": 28, "magnetic_order": "ferromagnetic"}, "notes_on_the_results": {"notes": ["By Löwdin's projections, Co1's d orbitals hold 7.74 electrons, and dxy + dx²−y² − (dxz + dyz)/2 − dz² is +0.06, with z along the axis of Vzz; Co2's d orbitals hold 7.74 electrons, and dxy + dx²−y² − (dxz + dyz)/2 − dz² is −0.06, with z along the axis of Vzz; Co3's d orbitals hold 7.74 electrons, and dxy + dx²−y² − (dxz + dyz)/2 − dz² is +0.06, with z along the axis of Vzz. These counts move charge from anions to cations, so they compare only between sites with like neighbours, and to about 0.03 electron. A positive imbalance makes Vzz more positive, but uneven p orbitals, which aren't counted, often outweigh it.", "The gradient at Ni1, Ni2 and Ni3 is less sure than the known error says. In our repeats of gradients over 0.3 × 10²¹ V/m² that passed our other checks, our DFT code's and VASP's sizes differed by over a quarter at 17 of 48 sites of Ni and 12 of 44 of Ir, against 4% of all others.", "At Ni1, Ni2 and Ni3, a coarser mesh of k-points may change the gradient by up to a quarter, or by 0.04 × 10²¹ V/m² where it is small.", "Where the asymmetry is near 1, Vzz's sign and axis say little.", "The remaining notes are on the crystal's structure and ground state.", "The crystal lies 28 meV per atom above another structure of this formula, one from our own calculations in space group Pmma."]}, "run_times": {"this_property": ["Our DFT code, r²SCAN single point with electric field gradients, 2 runs (6 atoms, spin-polarised): 4.2 min (3,240 k-points) and 8.8 min (7,056 k-points) on 16 vCPUs (Intel Xeon).", "Our DFT code, r²SCAN single point (6 atoms, 1,536 k-points, spin-polarised): 2.4 min on 16 vCPUs (Intel Xeon).", "Together these used 4.1 vCPU-hours."]}}